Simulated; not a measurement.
{"film": "Rh", "face": "Rh(211)", "precursor": "[RhCl(PF3)2]2", "co_reactants": ["Al(CH3)3"], "about": "A calculated cycle of thermal atomic layer deposition (ALD), in growth on one face of the film itself, so it says nothing of nucleation on another material. Its values are calculated, and use a measurement only where they say so. The precursor and the process may never have been tried, and volatility wasn't calculated. * marks an adsorbed species, (g) a gas and (s) a solid. Formulas show which atoms are joined, and no multiple bonds.", "caveat": "In rev-vdW-DF2's tests of this slab with Cl, CO and an adatom, a finer k-mesh than the energies' moved an energy of adsorption by up to 0.02 eV (1.3%), a wider cell (where the site was the same) by 0.006 eV (0.4%), and more held layers by 0.03 eV (1.7%), where the percentages are of those energies' mean size. The clean slab has no moment in rev-vdW-DF2, but r²SCAN+rVV10 has a magnetic state that is 2 meV an atom lower, which isn't used.", "series": ["Thermal ALD on Rh(211) with Al(CH3)3, in which the metal's precursor changes", "Thermal ALD on Rh(211) from [RhCl(PF3)2]2, in which the co-reactant changes", "Thermal ALD from [RhCl(PF3)2]2 and Al(CH3)3, in which the film or its face changes"], "conditions": "[RhCl(PF3)2]2 at 10 Pa for 2 s, then Al(CH3)3 at 100 Pa for 10 s, each followed by 5 s in vacuum. Single RhCl(PF3)2 units are in equilibrium with larger molecules, which are taken to land as such units with no barrier. Single Al(CH3)3 units are in equilibrium with larger molecules, which are taken to land as such units with no barrier.", "method": {"slab": "The slab was cut from the crystal at rev-vdW-DF2's lattice (a = 3.811 Å), and is 8.4 Å thick, with its lowest 50% of atoms held. It has (111) terraces three atoms wide, between (100) steps.", "dft": "Plane-wave PAW DFT in our DFT code. Each adsorbed fragment and each step was calculated alone on a slab about 11 to 14 Å wide. Learned potentials proposed poses and paths, and rev-vdW-DF2 gave the structures and the adsorbates' harmonic vibrations. r²SCAN+rVV10, optB88-vdW and RPBE are single points on those. optB88-vdW is close kin to rev-vdW-DF2, so their agreement shows little. RPBE has no dispersion, and can leave a molecule unbound on those structures, which acts as a false barrier to its landing, so its kinetics means little for bulky precursors.", "network": "The steps were listed by rule: the loss of each ligand, the scissions of small fragments, chosen transfers of H and of ligands, and the ways to volatile products. A step outside that list may be faster. A metal complex or silane that any of our cycles doses is taken only in the pose in which it lands, even where a step makes it on the face. Some have a form that is lower by 0.2 to about 2 eV, so such a step can be far too slow. No step here joins C* to C2*, which can matter. The co-reactant by itself runs on all this cycle's steps, which depend on the precursor's ligands, so its own deposit, and whether growth counts as self-limited, can differ greatly between cycles on one face.", "rates": "Harmonic transition-state theory, on the adsorbates' own modes less a saddle's lowest, with those under 50 cm⁻¹ raised to that, and ideal gases with their full entropy. There's no tunnelling, and equivalent paths count once. Diffusion and a molecule's landing in its adsorbed state are assumed to have no barrier. An atom joins or leaves a solid, with no barrier, as a bare adatom. On a flat face a lone one usually lies well above the solid, so the last ligand may leave more easily at a real step or island. A metal atom can also do so with one of the face's O, as at a kink, and in a further run with one halogen. Either can give etching, which may or may not be real. Where DFT's layers of a compound film's own elements, or of Al or Zn, gather into islands, atoms also pass straight between those and the solids, which can speed etching as well as growth, though a step's values are a lone adatom's. Other atoms first have to leave theirs.", "simulation": "Our own mean-field rate equations, with 15 sites a nm² and nothing fitted to measurements, ran from the clean face for up to 100 cycles. Residues can go on building up for thousands, so even a growth that isn't marked as still changing may later fall, or stop. By-products never return, one with a metal, Si or B but no C or H leaves no faster than its vapour pressure in that functional allows (where it isn't also a reactant, and the calculated solids and 100 Pa of O2 can make it up; RPBE's is often many powers of ten above the others', and can give false etching), and the face keeps its structure. In a cycle, residues stay on top and block the face, and a solid that their chemical potentials favour is only noted. The precursor was also run by itself, on the steps that all its cycles on this face share, and once more with its metal's carbides, nitrides, oxides and phosphides free to grow and one atomic layer of the film within reach. Any carbon of its own can also become graphite, with no barrier, in a third such run, and in no other. In those three its own O, and its N except on a nitride, are crowded as its other fragments are. No other solid has a surface of its own, so the model can miss the growth of an oxide that ends a real window. The cycles ended sooner only where they repeated exactly, or were very slow to integrate. Any others are marked as still changing if their deposit varied by over 5% plus 0.005 atoms a nm² in the last 30, unless they swing. A swing's mean can depend on the time steps. Bare foreign adatoms that are under 1e-20 a site name no solid, unless the face also holds islands of them, or bare carbon chains. A gas whose solids weren't calculated is assumed to have another halide's vapour pressure: RhCl3 takes RhI3's. In rev-vdW-DF2 at 300 °C, 37 pairs of one metal's like chlorides, bromides and iodides, of which at least one was under 100 Pa, differed by a mean 0.8 powers of ten (6% of the free energy of vaporisation), and Mo's and Rh's fluorides by up to 4.", "crowding": "A fragment's binding weakens as in DFT's layers of it, or of one with the same two or more atoms other than H, and steeply beyond the densest, which a small cell can make too sharp for a large ligand. Any other, and NH3, is raised by the layer's spreading pressure times its van der Waals footprint, and if it's volatile by at most its binding. Any attraction in DFT's layers is left out, unless single atoms gather into islands. A gas with a calculated vapour pressure counts as volatile above 1e-4 Pa, a sharp switch that can itself start or stop the growth. Only this cycle's own layers lend their curves, so another cycle on this face may crowd the same fragment differently. A molecule that may lie on top of the layer takes almost no room, so one that evaporates slowly can pile up past a layer. A metal complex's saddle is raised as its reactants are, and any other by the mean of its two sides. There are no hydrogen bonds between unlike species, so NH3 and H2O are hindered too much. In 5678 of our rev-vdW-DF2 calculations of a fragment or a saddle in a layer of another, made after this rule was chosen, the mean rise was 0.52 eV, and 0.80 eV by this rule, whose mean error was 0.50 eV (77% of the rises' mean size). 40% of those layers were of O, CO, Cl or F, and 75% on pure metals. A full layer can jam, since a step's products need their whole size in it, which can give a false lack of growth. Growth can be very sensitive to those sizes: making one residue 7% smaller cut one cycle's a hundredfold, and giving fragments that differ only in H their own sizes, in place of one, moved some onsets by over 200 K, in several functionals alike. The model also assumes that H crowds only H, that bare metal atoms crowd only each other, that a co-reactant's own O, N, halogen, Si, B, Al or Zn species crowd only each other (but for O beside a halide or oxide precursor), and that all the rest crowd each other. In DFT's layers those groups do crowd each other. The assumption stands in for a real layer's defects and for reactions on top of it, so the groups' amounts can add up to more than a real face holds. One further run has a single group."}, "checks_against_measurements": ["This model missed our pass mark against published processes (70% of each outcome right, and temperatures within 50 K, better than guessing their median and 75% in order). So did an earlier version, whose cases guided its changes. It ran at its own doses, on flat faces, and is fitted to no case, but wasn't built blind to any. Growth counted, self-limited or not, at any temperature that the paper tried, unless one foreign solid stayed favoured. The figures are rev-vdW-DF2's. Its new cases are too few for a pass. Of 6 processes that grew the metal, it grew it in 3, but all of those are just old cases with one more dose. In 6 that grew an oxide or a nitride, it grew no metal, but nothing else either. For 7 precursors, its temperatures of decomposition were a mean 219 K from the published ones (42% of the absolute temperature; +162 K with its sign), or 120 K (23%; +40 K) if their carbon can become graphite, against 85 K for guessing their median. Many of the published ones are only upper bounds, and one is disputed. On the old cases, which are no test of the changes, it grew the metal in 19 of the 24 that did (RPBE in 4, and rev-vdW-DF2 in 2 if every adsorbate crowds every other), and wrongly in 3 of the 11 that didn't. It was off by 78 K (16%; +58 K) in 18 lowest reported temperatures of growth, against 47 K for guessing, and by 267 K (50%; +255 K) in 8 of decomposition, or 126 K (24%; +37 K) with graphite, against 86 K. Temperatures outside 50 to 650 °C count as those ends, and without graphite 9 of the 15 precursors didn't decompose below 650 °C. Most of the processes that grew the metal burn the ligands of Ru, Rh or Ir, and none confirms the model's growth from a chloride, or of a silicide or an aluminide.", "Against the tabulated enthalpies of 26 whole reactions of 12 precursors (halides, carbonyls and RuO₄), for each molecule of precursor, the mean absolute error was 1.57 eV (47% of the mean size) in rev-vdW-DF2, 1.59 (47%) in r²SCAN+rVV10, 1.94 (57%) in optB88-vdW and 1.76 (52%) in RPBE. Every one was too far uphill in every method, so the methods' spread doesn't show this error. VASP repeated three of them in all but RPBE, and was a further 0.05 to 0.36 eV uphill (2% to 13% of the error). In rev-vdW-DF2, 93 differences between them of over 0.3 eV (5.1 on average) were 15% off, and 95% had the right sign. So rev-vdW-DF2 missed our pass mark (0.5 eV and 15%). For 3 that burn two precursors' ligands, the mean absolute error was 5.53 eV (8.9% of the mean size) in rev-vdW-DF2, 4.46 (7.1%) in r²SCAN+rVV10, 5.67 (9.1%) in optB88-vdW and 4.88 (7.8%) in RPBE. So rev-vdW-DF2 missed our pass mark (the same).", "Against 15 barriers of small molecules on Ru, Rh, Ir and NiAl, derived from measurements (three are those of functionals that match molecular beams, one of them RPBE), the mean absolute error was 0.41 eV (46% of the mean size) in rev-vdW-DF2, 0.50 (55%) in r²SCAN+rVV10, 0.35 (39%) in optB88-vdW and 0.16 (18%) in RPBE. On average rev-vdW-DF2 put the 7 from the gas 0.56 eV (77%) too low, the 5 splittings on the surface 0.29 eV (31%) too low and the 3 recombinations 0.28 eV (22%) too high. In rev-vdW-DF2, 29 differences between them of over 0.2 eV (0.87 on average) were 58% off, and 86% had the right sign. So rev-vdW-DF2 missed our pass mark (0.2 eV and 25%, with differences under 50% off and 85% right in sign). RPBE met it. Trends between faces are barely tested. No measured case had a halogen, a precursor or a large ligand, or was on Mo or a silicide.", "Against 9 binding energies of H, O and small molecules on Ru, Rh and Ir, derived from measurements, the mean absolute error was 0.33 eV (29% of the mean size) in rev-vdW-DF2, 0.49 (43%) in r²SCAN+rVV10, 0.33 (29%) in optB88-vdW and 0.29 (25%) in RPBE. In rev-vdW-DF2, all of them were too strong. RPBE's error is mostly that of NH₃ and two alkanes, which it binds too weakly or not at all. In rev-vdW-DF2, 7 differences between them of over 0.2 eV (0.61 on average) were 25% off, and 100% had the right sign. So rev-vdW-DF2 missed our pass mark (0.2 eV and 25%, with differences under 50% off and 85% right in sign). Trends between faces are barely tested. No measured case had a halogen, a precursor or a large ligand, or was on Mo or a compound."], "this_network": {"fragments": 58, "steps": {"with a saddle": 66, "with no saddle on their lowest proposed path": 7, "with an estimated top": 4, "dropped, since a fragment of theirs falls apart by itself": 4, "left out for want of a value": 1}, "layers": 14, "left_out": ["AlCl* + H* → Al* + HCl*"]}, "how_steps_are_given": "Each functional's list is the reaction energy and the barrier (electronic, in eV), and log10 of the rate constant per second at 200, 300 and 400 °C. All are for the bare face, and count from reactants that lie apart, so crowding changes them. A rate is the constant times each reactant's coverage, and a landing's is for one site at its dose's pressure. The bonds and the prefactor are rev-vdW-DF2's, and the prefactor goes with the electronic barrier at 300 °C. The lists of fastest steps rank only scissions, chosen transfers and desorption, and not additions or most other reverse steps, which may be faster.", "cycle": {"simulation": "rev-vdW-DF2's at 400 °C", "outcome": "no growth of Rh, with solid C favoured", "route": "A closed route for one unit of film, which doesn't run at any useful rate. It's pieced together from the commonest steps in any of that simulation's cycles, with a preference for taking up a co-reactant and for ordinary by-products.", "net": {"reaction": "RhCl(PF3)2(g) + 1/6 Al(CH3)3(g) → Rh(s) + 1/6 AlCl3(g) + 2 PF3(g) + 1/4 C2H4(g) + 1/2 HCl(g)", "electronic energy, and free energy at 200, 300 and 400 °C with each gas at 1 bar, in eV": {"rev-vdW-DF2": [-0.36, -1.65, -1.88, -2.11], "r²SCAN+rVV10": [0.13, -1.16, -1.39, -1.62], "optB88-vdW": [-0.34, -1.62, -1.86, -2.09], "RPBE": [-0.14, -1.42, -1.66, -1.89]}, "agreement": "The functionals agree on the sign at 300 °C, where they differ by up to 0.49 eV, or 29% of its mean size.", "by_other_methods": {"about": "Enthalpy at 298 K, partly from measurement. The gases and the solid's free atoms are in each method, in Gaussians, with rev-vdW-DF2's vibrations. The atoms condense by their elements' measured enthalpies of sublimation (CRC Handbook, 2000), and a compound forms from its elements in rev-vdW-DF2. It has no spin–orbit coupling, whose lowering of a heavy atom would put deposition further downhill. No rate or simulation uses it. Against the tabulated enthalpies of 12 reductions of gaseous halides and oxides by H₂, the mean absolute error was 0.46 eV (20% of the mean size) in ωB97M-V, 0.55 (23%) in ωB97M(2) and 0.35 (15%) in CCSD(T). So ωB97M-V missed our pass mark (0.5 eV and 15%). On the 26 reactions by which the slabs' methods were checked, the mean absolute error was 0.72 eV (21% of the mean size) in ωB97M-V, 0.85 (25%) in ωB97M(2) and 0.32 (9.4%) in CCSD(T). On the 3 that burn ligands, the mean absolute error was 1.68 eV (2.7% of the mean size) in ωB97M-V, 1.68 (2.7%) in ωB97M(2) and 0.32 (2.1%) in CCSD(T) (on the 1 that gave a value). No scored case had Rh or Ir.", "enthalpy_at_25_°C_eV": {"CCSD(T)": -0.6, "ωB97M-V": -0.91, "ωB97M(2)": -0.47}}}, "doses": [{"dose": "[RhCl(PF3)2]2", "sum": "RhCl(PF3)2(g) → 2/3 Rh(s) + 1/3 RhCl3* + 2 PF3(g)", "steps": [{"step": "RhCl(PF3)2(g) → RhCl(PF3)2*", "rev-vdW-DF2": [-4.24, 0.0, -0.9, 1.1, 2.5], "r²SCAN+rVV10": [-4.8, 0.0, -2.0, 0.2, 1.8], "optB88-vdW": [-4.23, 0.0, -1.2, 0.9, 2.3], "RPBE": [-2.22, 0.0, 2.7, 3.6, 3.6]}, {"step": "RhCl(PF3)2* → RhCl(PF3)* + PF3*", "note": "Its lowest proposed path had no saddle. Any further barrier is the height of a pose on that path over the lowest one.", "rev-vdW-DF2": [-0.53, 0.21, 10.6, 10.9, 11.2], "r²SCAN+rVV10": [-0.5, 0.14, 11.2, 11.5, 11.7], "optB88-vdW": [-0.56, 0.21, 10.5, 10.9, 11.2], "RPBE": [-0.9, 0.23, 10.4, 10.8, 11.1], "log10_prefactor": 12.8}, {"step": "RhCl(PF3)* → RhCl* + PF3*", "rev-vdW-DF2": [-0.22, 0.27, 9.4, 9.9, 10.2], "r²SCAN+rVV10": [-0.26, 0.17, 10.5, 10.8, 11.0], "optB88-vdW": [-0.18, 0.36, 8.5, 9.1, 9.6], "RPBE": [-0.29, 0.46, 7.4, 8.2, 8.8], "bonds_at_the_saddle": "Rh–P 2.86 Å", "log10_prefactor": 12.3}, {"step": "PF3* → PF3(g)", "times": "2", "rev-vdW-DF2": [1.85, 1.85, -2.3, 0.9, 3.1], "r²SCAN+rVV10": [2.27, 2.27, -6.8, -2.8, 0.0], "optB88-vdW": [1.85, 1.85, -2.3, 0.9, 3.1], "RPBE": [1.37, 1.37, 2.8, 5.2, 6.8], "log10_prefactor": 17.2}, {"step": "RhCl* → Rh* + Cl*", "times": "2/3", "rev-vdW-DF2": [-0.03, 0.23, 10.4, 10.8, 11.1], "r²SCAN+rVV10": [0.0, 0.24, 10.3, 10.7, 11.0], "optB88-vdW": [-0.06, 0.19, 10.8, 11.1, 11.4], "RPBE": [-0.1, 0.2, 10.7, 11.1, 11.3], "bonds_at_the_saddle": "Rh–Cl 2.63 Å", "log10_prefactor": 12.8}, {"step": "RhCl* + Cl* → RhCl2*", "times": "1/3", "rev-vdW-DF2": [0.36, 0.5, 7.3, 8.2, 8.8], "r²SCAN+rVV10": [0.36, 0.49, 7.4, 8.3, 8.9], "optB88-vdW": [0.35, 0.5, 7.3, 8.2, 8.8], "RPBE": [0.51, 0.62, 5.9, 7.1, 7.9], "bonds_at_the_saddle": "Rh–Cl 3.14 Å", "log10_prefactor": 12.5}, {"step": "RhCl2* + Cl* → RhCl3*, with no saddle by assumption", "times": "1/3", "note": "Many starts of RhCl3* fell apart as they relaxed on the learned potential PET-MAD, so the simulation lets it split and rejoin with no saddle, beside any path that has one. DFT didn't test that.", "reaction_energy_eV": {"rev-vdW-DF2": 0.46, "r²SCAN+rVV10": 0.48, "optB88-vdW": 0.44, "RPBE": 0.63}}, {"step": "Rh* → Rh(s)", "times": "2/3", "reaction_energy_eV": {"rev-vdW-DF2": -0.4, "r²SCAN+rVV10": -0.39, "optB88-vdW": -0.38, "RPBE": -0.34}}]}, {"dose": "Al(CH3)3", "sum": "1/6 Al(CH3)3(g) + 1/3 RhCl3* → 1/3 Rh(s) + 1/6 AlCl3(g) + 1/4 C2H4(g) + 1/2 HCl(g)", "steps": [{"step": "Al(CH3)3(g) → Al(CH3)3*", "times": "1/6", "rev-vdW-DF2": [-2.34, 0.0, 5.0, 4.9, 4.9], "r²SCAN+rVV10": [-2.84, 0.0, 5.0, 4.9, 4.9], "optB88-vdW": [-2.24, 0.0, 5.0, 4.9, 4.9], "RPBE": [-0.77, 0.0, 5.0, 4.9, 4.9]}, {"step": "Al(CH3)3* → Al(CH3)* + 2 CH3*, with no saddle by assumption", "times": "1/6", "note": "Many starts of Al(CH3)3* fell apart as they relaxed on the learned potential PET-MAD, so the simulation lets it split and rejoin with no saddle, beside any path that has one. DFT didn't test that.", "reaction_energy_eV": {"rev-vdW-DF2": -1.59, "r²SCAN+rVV10": -1.59, "optB88-vdW": -1.52, "RPBE": -1.84}}, {"step": "RhCl3* → RhCl2* + Cl*, with no saddle by assumption", "times": "1/3", "note": "Many starts of RhCl3* fell apart as they relaxed on the learned potential PET-MAD, so the simulation lets it split and rejoin with no saddle, beside any path that has one. DFT didn't test that.", "reaction_energy_eV": {"rev-vdW-DF2": -0.46, "r²SCAN+rVV10": -0.48, "optB88-vdW": -0.44, "RPBE": -0.63}}, {"step": "RhCl2* → RhCl* + Cl*", "times": "1/3", "rev-vdW-DF2": [-0.36, 0.14, 11.0, 11.3, 11.5], "r²SCAN+rVV10": [-0.36, 0.13, 11.1, 11.4, 11.5], "optB88-vdW": [-0.35, 0.15, 10.9, 11.2, 11.4], "RPBE": [-0.51, 0.11, 11.3, 11.5, 11.6], "bonds_at_the_saddle": "Rh–Cl 3.14 Å", "log10_prefactor": 12.5}, {"step": "Al(CH3)* → Al* + CH3*", "times": "1/6", "rev-vdW-DF2": [-0.11, 0.35, 8.2, 8.8, 9.3], "r²SCAN+rVV10": [-0.13, 0.36, 8.1, 8.7, 9.2], "optB88-vdW": [-0.02, 0.4, 7.7, 8.4, 8.9], "RPBE": [0.16, 0.55, 6.1, 7.1, 7.8], "bonds_at_the_saddle": "Al–C 2.61 Å", "log10_prefactor": 11.9}, {"step": "RhCl* → Rh* + Cl*", "times": "1/3", "values": "as above"}, {"step": "CH3* → CH2* + H*", "times": "1/2", "rev-vdW-DF2": [-0.07, 0.4, 9.6, 10.2, 10.6], "r²SCAN+rVV10": [-0.1, 0.41, 9.5, 10.1, 10.6], "optB88-vdW": [-0.07, 0.42, 9.4, 10.0, 10.5], "RPBE": [-0.03, 0.42, 9.4, 10.0, 10.5], "bonds_at_the_saddle": "C–H 1.68 Å", "log10_prefactor": 13.7}, {"step": "2 CH2* → C2H4*", "times": "1/4", "rev-vdW-DF2": [-0.31, 0.8, 3.6, 5.1, 6.3], "r²SCAN+rVV10": [-0.3, 0.87, 2.9, 4.6, 5.8], "optB88-vdW": [-0.29, 0.83, 3.2, 4.9, 6.0], "RPBE": [-0.28, 0.83, 3.2, 4.9, 6.0], "bonds_at_the_saddle": "C–C 1.97 Å", "log10_prefactor": 12.2}, {"step": "C2H4* → C2H4(g)", "times": "1/4", "rev-vdW-DF2": [1.63, 1.63, -0.6, 2.3, 4.4], "r²SCAN+rVV10": [1.88, 1.88, -3.2, 0.2, 2.5], "optB88-vdW": [1.56, 1.56, 0.1, 2.9, 4.8], "RPBE": [0.93, 0.93, 6.9, 8.5, 9.6], "log10_prefactor": 16.6}, {"step": "Al* + Cl* → AlCl*", "times": "1/6", "rev-vdW-DF2": [0.08, 0.48, 7.6, 8.5, 9.1], "r²SCAN+rVV10": [0.07, 0.53, 7.1, 8.1, 8.8], "optB88-vdW": [0.03, 0.47, 7.7, 8.6, 9.2], "RPBE": [-0.15, 0.46, 7.8, 8.7, 9.3], "bonds_at_the_saddle": "Al–Cl 2.67 Å", "log10_prefactor": 12.7}, {"step": "AlCl* + Cl* → AlCl2*", "times": "1/6", "rev-vdW-DF2": [0.39, 0.41, 7.8, 8.5, 9.1], "r²SCAN+rVV10": [0.34, 0.4, 7.8, 8.5, 9.1], "optB88-vdW": [0.41, 0.42, 7.6, 8.4, 9.0], "RPBE": [0.59, 0.59, 6.4, 7.6, 8.2], "bonds_at_the_saddle": "Al–Cl 2.64 Å", "log10_prefactor": 12.1}, {"step": "AlCl2* + Cl* → AlCl3*, with no saddle by assumption", "times": "1/6", "note": "Many starts of AlCl3* fell apart as they relaxed on the learned potential PET-MAD, so the simulation lets it split and rejoin with no saddle, beside any path that has one. DFT didn't test that.", "reaction_energy_eV": {"rev-vdW-DF2": 0.43, "r²SCAN+rVV10": 0.47, "optB88-vdW": 0.38, "RPBE": 0.45}}, {"step": "AlCl3* → AlCl3(g)", "times": "1/6", "rev-vdW-DF2": [3.04, 3.04, -15.1, -9.6, -5.8], "r²SCAN+rVV10": [3.55, 3.55, -20.4, -14.0, -9.6], "optB88-vdW": [2.94, 2.94, -14.0, -8.7, -5.1], "RPBE": [1.64, 1.64, -0.2, 2.7, 4.7], "log10_prefactor": 17.1}, {"step": "Cl* + H* → HCl(g)", "times": "1/2", "note": "No minimum was found for HCl*, whose pieces stand for it.", "rev-vdW-DF2": [2.16, 2.16, -7.6, -3.6, -0.9], "r²SCAN+rVV10": [2.46, 2.46, -10.7, -6.2, -3.0], "optB88-vdW": [2.15, 2.15, -7.5, -3.5, -0.8], "RPBE": [1.63, 1.63, -1.9, 1.1, 3.1], "log10_prefactor": 15.4}, {"step": "Rh* → Rh(s)", "times": "1/3", "values": "as above"}]}]}, "competing_reactions": {"fastest_steps_of_each_reactant_and_ligand": {"RhCl(PF3)2*": [{"step": "RhCl(PF3)2* → Rh(PF3)2* + Cl*", "rev-vdW-DF2": [-0.59, 0.08, 11.5, 11.6, 11.7], "r²SCAN+rVV10": [-0.58, 0.07, 11.5, 11.7, 11.8], "optB88-vdW": [-0.63, 0.07, 11.6, 11.7, 11.8], "RPBE": [-0.83, 0.03, 12.0, 12.0, 12.1], "bonds_at_the_saddle": "Rh–Cl 3.02 Å", "log10_prefactor": 12.3}, {"step": "RhCl(PF3)2* → RhCl(PF3)* + PF3*", "values": "as above"}, {"step": "RhCl(PF3)2* + Al* → Rh(PF3)2* + AlCl*", "note": "In DFT further bonds parted beyond its top.", "rev-vdW-DF2": [-0.51, 4.5, 5.9, 6.9], "r²SCAN+rVV10": [-0.51, 0.79, 4.0, 5.5, 6.5], "optB88-vdW": [-0.6, 0.7, 5.1, 6.3, 7.2], "RPBE": [-0.99, 0.73, 4.7, 6.0, 7.0], "bonds_at_the_saddle": "Rh–Cl 2.84 Å, Cl–Al 2.58 Å", "log10_prefactor": 12.5}, {"step": "RhCl(PF3)2* → RhCl(PF3)2(g)", "rev-vdW-DF2": [4.24, 4.24, -26.8, -19.1, -13.7], "r²SCAN+rVV10": [4.8, 4.8, -32.8, -24.1, -17.9], "optB88-vdW": [4.23, 4.23, -26.7, -19.0, -13.6], "RPBE": [2.22, 2.22, -5.3, -1.4, 1.4], "log10_prefactor": 18.2}], "Al(CH3)3*": [{"step": "Al(CH3)3* → Al(CH3)2* + CH3*", "note": "Its lowest proposed path had no saddle. Any further barrier is the height of a pose on that path over the lowest one. In DFT further bonds parted beyond its top.", "rev-vdW-DF2": [-0.95, 0.0, 13.0, 13.1, 13.1], "r²SCAN+rVV10": [-0.97, 0.0, 13.0, 13.1, 13.1], "optB88-vdW": [-0.85, 0.0, 13.0, 13.1, 13.1], "RPBE": [-1.03, 0.0, 13.0, 13.1, 13.1], "log10_prefactor": 13.1}, {"step": "Al(CH3)3* → Al(CH3)* + 2 CH3*, with no saddle by assumption", "values": "as above"}, {"step": "Al(CH3)3* → Al(CH3)3(g)", "rev-vdW-DF2": [2.34, 2.34, -5.9, -1.7, 1.3], "r²SCAN+rVV10": [2.84, 2.84, -11.2, -6.0, -2.4], "optB88-vdW": [2.24, 2.24, -4.8, -0.8, 2.1], "RPBE": [0.77, 0.77, 10.9, 12.2, 13.1], "log10_prefactor": 18.9}], "PF3*": [{"step": "PF3* → PF2* + F*", "rev-vdW-DF2": [-0.12, 0.64, 5.9, 7.0, 7.9], "r²SCAN+rVV10": [-0.17, 0.57, 6.6, 7.7, 8.4], "optB88-vdW": [-0.12, 0.68, 5.5, 6.7, 7.6], "RPBE": [-0.03, 1.04, 1.6, 3.5, 4.9], "bonds_at_the_saddle": "F–P 2.14 Å", "log10_prefactor": 12.7}, {"step": "PF3* → PF3(g)", "values": "as above"}], "CH3*": [{"step": "CH3* → CH2* + H*", "values": "as above"}, {"step": "CH3* → CH3(g)", "rev-vdW-DF2": [2.43, 2.43, -8.8, -4.5, -1.4], "r²SCAN+rVV10": [2.4, 2.4, -8.5, -4.2, -1.2], "optB88-vdW": [2.35, 2.35, -7.9, -3.7, -0.8], "RPBE": [1.88, 1.88, -3.0, 0.3, 2.6], "log10_prefactor": 16.9}]}, "the_precursor_alone": {"about": "One dose and purge of the precursor on the clean face at 400 °C, in rev-vdW-DF2's simulation.", "gases_given_off_less_taken_up_per_nm2": {"PF3(g)": 72, "RhCl(PF3)2(g)": -28, "Cl2(g)": 14, "[RhCl(PF3)2]2(g)": -3.8}, "left_on_each_nm2": {"Cl*": 2.2, "RhCl3*": 2.0}, "doubt": "For its gases to leave at 400 °C, the model's crowding has to weaken their binding: Cl2's by at least 2.7 eV. On a real face they may stay, or react in another way.", "one_of_its_routes": "RhCl(PF3)2(g) → Rh(s) + 2 PF3(g) + 1/2 Cl2(g)", "steps": [{"step": "RhCl(PF3)2(g) → RhCl(PF3)2*", "values": "as above"}, {"step": "RhCl(PF3)2* → RhCl(PF3)* + PF3*", "values": "as above"}, {"step": "RhCl(PF3)* → RhCl* + PF3*", "values": "as above"}, {"step": "PF3* → PF3(g)", "times": "2", "values": "as above"}, {"step": "RhCl* → Rh* + Cl*", "values": "as above"}, {"step": "2 Cl* → Cl2(g)", "times": "1/2", "note": "No minimum was found for Cl2*, whose pieces stand for it.", "rev-vdW-DF2": [4.93, 4.93, -36.4, -27.4, -21.1], "r²SCAN+rVV10": [5.48, 5.48, -42.3, -32.2, -25.2], "optB88-vdW": [4.94, 4.94, -36.5, -27.5, -21.2], "RPBE": [4.22, 4.22, -28.8, -21.1, -15.8], "log10_prefactor": 15.9}, {"step": "Rh* → Rh(s)", "values": "as above"}]}, "by_thermodynamics": {"about": "Each reactant's most favourable overall reaction by itself or with the film, whatever its rate, among the calculated solids and this network's gases, by rev-vdW-DF2's free energy at 300 °C.", "[RhCl(PF3)2]2": {"reaction": "[RhCl(PF3)2]2(g) → 2 Rh(s) + 4 PF3(g) + Cl2(g)", "electronic energy, and free energy at 200, 300 and 400 °C with each gas at 1 bar, in eV": {"rev-vdW-DF2": [3.83, 0.48, -0.14, -0.76], "r²SCAN+rVV10": [5.17, 1.83, 1.2, 0.59], "optB88-vdW": [3.93, 0.59, -0.03, -0.65], "RPBE": [3.63, 0.29, -0.34, -0.95]}, "agreement": "The functionals disagree on the sign at 300 °C, where they differ by up to 1.54 eV, or 360% of its mean size."}, "Al(CH3)3": {"reaction": "Rh(s) + Al(CH3)3(g) → RhAl(s) + 3/4 C(s) + 9/4 CH4(g)", "electronic energy, and free energy at 200, 300 and 400 °C with each gas at 1 bar, in eV": {"rev-vdW-DF2": [-3.41, -3.72, -3.79, -3.85], "r²SCAN+rVV10": [-3.62, -3.93, -4.0, -4.06], "optB88-vdW": [-3.25, -3.56, -3.63, -3.69], "RPBE": [-3.27, -3.58, -3.65, -3.71]}, "agreement": "The functionals agree on the sign at 300 °C, where they differ by up to 0.37 eV, or 10% of its mean size."}}, "decomposition_in_the_gas": {"method": "Single points in Gaussian bases in our DFT code, on PBE0-D3(BJ) structures, for the single steps that a search with the learned potential OrbMol-v2 found likeliest. Saddles have transition-state theory's rates, and bonds that break without one a ceiling, from rejoining at every collision. The rates are for 10 Pa of the vapour in 100 Pa of N2, and are forward ones alone, so less is lost where the products rejoin. Surfaces, chains and routes of several steps aren't counted, and can be far faster. Against 5 measured rates of silanes' and aluminium alkyls' eliminations at high pressure, the rates were off by a mean factor of 18.1 in ωB97M-V, 19.8 in PBE0-D3(BJ) and 86.0 in r²SCAN-D4. As free-energy barriers, in ωB97M-V, 8 differences between them of over 0.2 eV (0.68 on average) were 29% off, and 100% had the right sign. So ωB97M-V missed our pass mark (tenfold, with differences under 50% off and 85% right in sign). No transition metal's rate was checked, nor the slowing at low pressure. These rates aren't in the simulation.", "[RhCl(PF3)2]2": {"fastest_at_400_°C": "Rh2Cl2(PF3)4 → Rh2Cl2(PF3)3 + PF3", "log10 of a ceiling on the calculated channels' forward rate per second at 200, 300 and 400 °C": {"ωB97M-V": [-3.0, 1.0, 3.8], "PBE0-D3(BJ)": [-5.1, -0.7, 2.4], "r²SCAN-D4": [-7.0, -2.3, 1.1], "ωB97M(2)": [-5.8, -1.3, 1.9]}, "notes_on_the_results": {"doubts": ["The splitting of Rh2Cl2(PF3)4 isn't counted as decomposition. In ωB97M-V, under 0.1% of the formula units in 10 Pa are single RhCl(PF3)2 at 100 °C, and 0.626% at 400 °C. The total lacks their reactions with each other, and the oligomers' own channels, but for a neutral ligand's loss."]}}, "Al(CH3)3": {"fastest_at_400_°C": "Al(CH3)3 → Al(CH3)2 + CH3", "log10 of a ceiling on the calculated channels' forward rate per second at 200, 300 and 400 °C": {"ωB97M-V": [-21.6, -14.8, -9.9], "PBE0-D3(BJ)": [-18.9, -12.6, -8.1], "r²SCAN-D4": [-17.6, -11.4, -7.1], "ωB97M(2)": [-21.1, -14.3, -9.6], "CCSD(T)": [-20.3, -13.7, -9.0]}}}}, "simulated_growth": {"about": "Simulated every 25 °C. Growth is the metal's atoms a nm² in the last cycle, and counts from 0.15. It's unlimited, as in chemical vapour deposition, if it's over 30 or if a dose of the precursor by itself still deposits over a quarter as much after 200 to 1,900 s of it, on the shared steps, which lack any traps or routes that this cycle's add. That deposit may then still be changing, by tenfold or more. What one reactant deposits otherwise is named at about that share, and etching is a net loss of the metal. Such rates assume an endless supply of gas. Self-limited growth needn't be saturated, since the cycle may clear the residues that stop a reactant by itself. A window is where growth is self-limited, the metal's share of the deposit is within 9 at.% of the film's, the precursor doesn't go on depositing with its residues, and no foreign solid is named. One is named only if it's favoured at the end of every dose (in unlimited growth, of the precursor's), among the elements and the incomplete set of compounds, nearly all binary, that were calculated. The face also has to hold over one atom a nm² of each of its foreign elements, even if only in whole ligands, so a solid may be favoured within a window too. Of several, the one that gains most for each of its atoms is named, though another may be more stable. Where the cycles swing, and no solid passes that test in all of them, one that passes it in over half of them is named. Wherever growth passed those tests as self-limited, up to five cycles were also run with the precursor's dose 100 times as long, and likewise with that of any co-reactant with Al or Zn. The precursor's part of a deposit is its metal, and that co-reactant's is all the rest. Unless that part was then under 4.5 atoms a nm², or under 7.5 times the usual growth, whole runs followed with the dose 10 and 100 times as long, and one that swings gives its mean. A rise from one length to the next is steep if each usual dose's length adds over 0.15 atoms a nm², and over a quarter of the usual growth. Growth doesn't count as self-limited where that part passes 45 atoms a nm² (80 for the precursor on a metal, with a co-reactant of Si or B, or with one of Al or Zn where the precursor alone deposits under 0.15) with or after a steep rise, even if it then levels off. Where the hundredfold dose gave under 45, but over 13.5 and over 22.5 times the usual growth, a dose 1,000 times as long was run too, which counts only if its own rise is steep. All those runs start from the clean face, which a longer dose can poison sooner, so a rise can be missed. The amounts are given up to 400 °C, and not for the further runs. All four functionals put every checked deposition from a halide, a carbonyl or RuO4 too far uphill, by about half of its enthalpy's mean size, so a lack of growth, or etching, may be false even where they agree.", "doubt": "In the model all sites are alike, and each fragment and top has the best place that was found, so on this face every site can act as the step's edge, and the terraces have no paths of their own. RhCl3 (which is assumed to be as volatile as RhI3) leaves as fast as its vapour pressure in the model allows at 550 to 625 °C in r²SCAN+rVV10; 525 to 550 °C in optB88-vdW. That rate is an upper bound, and the pressure can be several powers of ten off, so any etching, onset or end of growth there is unsure. At 300 to 325 °C in optB88-vdW growth counts as unlimited only because it's over 30 atoms a nm². It may be saturated, since one layer of Al can reduce about 70 of a monohalide. At 200 °C in optB88-vdW, where no growth is given, Rh starts to deposit within 200 more cycles, though perhaps not as the pure film. A functional was run so long at one temperature at most, so growth may start late at others too. At 225 to 300 °C in optB88-vdW; 250 to 350 °C in RPBE the cycles don't settle, but swing, and their mean is given. Such swings need the model's uniform layer, and may not be real. Near or below the simulated amounts of C*, DFT's layers rebuild the face or react, so their saturation is unsure, and a real face may go on reacting.", "rev-vdW-DF2": {"outcomes": {"50 to 650 °C": "no growth of Rh, with solid C favoured"}, "°C": [100, 150, 200, 250, 300, 350, 400], "Rh in a cycle": [0, 0, 0.018, 0.0053, 0, 0, 0], "Al in a cycle": [0, 0, 0, 0, 0, 0.0074, 0.013], "Rh from the precursor alone": [0, 0, 0, 0.017, 0.25, 3.0, 28], "still_changing_in_the_last_cycle": "225 to 250 and 425 °C", "earlier_cycles_that_did_grow_where_the_last_doesn't,_if_ten_or_more": {"250 °C": 16, "275 °C": 10}, "at_400_°C_where_the_cycles_give_no_growth": {"left_on_each_nm2": {"Al*": 13, "C2*": 8.1, "Al(CH3)*": 6.1, "AlCl*": 3.0}}}, "r²SCAN+rVV10": {"outcomes": {"50 to 650 °C": "no growth of Rh, with solid C favoured"}, "°C": [100, 150, 200, 250, 300, 350, 400], "Rh in a cycle": [0, 0, 0, 0, 0, 0, 0], "Al in a cycle": [0, 0, 0, 0, 0, 0, 0.0061], "Rh from the precursor alone": [0, 0, 0, 0, 0.0059, 0.085, 0.79], "still_changing_in_the_last_cycle": "525 to 550 °C", "earlier_cycles_that_did_grow_where_the_last_doesn't,_if_ten_or_more": {"300 °C": 11}, "at_400_°C_where_the_cycles_give_no_growth": {"left_on_each_nm2": {"Al*": 17, "C2*": 7.6, "AlCl*": 5.8, "Al(CH3)*": 3.6}, "most_limiting_step": "The face is still slowly filling with Cl, of which the doses remove less than they bring."}}, "optB88-vdW": {"outcomes": {"50 to 200 °C": "no growth of Rh, with solid C favoured", "225 to 275 °C": "self-limited growth, with solid C favoured", "300 to 475 °C": "unlimited growth, with solid C favoured", "500 to 650 °C": "no growth of Rh, with solid C favoured"}, "°C": [100, 150, 200, 250, 300, 350, 400], "Rh in a cycle": [0, 0, 0.08, 5.2, 36, 56, 62], "Rh from the precursor alone": [0, 0, 0, 0.014, 0.21, 2.6, 24], "atoms a nm² in a cycle with longer doses of [RhCl(PF3)2]2": {"225 °C": {"times as long": [1, 10, 100], "Rh": [1.4, 4.7, 28]}, "250 °C": {"times as long": [1, 10, 100], "Rh": [5.2, 19, 56]}}, "where_the_layer_swings_from_cycle_to_cycle_so_that_the_last_ones'_mean_is_given": "225 to 300 °C", "at_200_°C_where_the_cycles_give_no_growth": {"left_on_each_nm2": {"Al*": 11, "AlCl*": 6.9, "C*": 6.7, "C2*": 2.5}, "Rh in a cycle, as the mean of the last 20 of 200 more": 0.21, "most_limiting_step": "The face is still slowly filling with Cl, of which the doses remove less than they bring."}}, "RPBE": {"outcomes": {"50 to 225 °C": "no growth of Rh, with solid C favoured", "250 to 300 °C": "self-limited growth, with solid C favoured", "325 to 450 °C": "unlimited growth, with solid C favoured", "475 to 650 °C": "no growth of Rh, with solid C favoured"}, "°C": [100, 150, 200, 250, 300, 350, 400], "Rh in a cycle": [0, 0, 0, 0.87, 9.7, 7.5, 5.3], "Rh from the precursor alone": [0, 0, 0.0059, 0.2, 1.9, 6.8, 21], "atoms a nm² in a cycle with longer doses of [RhCl(PF3)2]2": {"250 °C": {"times as long": [1, 10, 100, 1000], "Rh": [0.87, 1.8, 23, 41]}, "275 °C": {"times as long": [1, 10, 100], "Rh": [3.5, 8.7, 36]}}, "still_changing_in_the_last_cycle": "225 and 525 to 650 °C", "where_the_layer_swings_from_cycle_to_cycle_so_that_the_last_ones'_mean_is_given": "250 to 350 °C", "at_225_°C_where_the_cycles_give_no_growth": {"left_on_each_nm2": {"Al*": 11, "C*": 8.7, "AlCl*": 3.5, "Al(CH3)*": 2.9}, "most_limiting_step": "The face is still slowly filling with Cl, of which the doses remove less than they bring."}}, "rev-vdW-DF2, if every adsorbate crowds every other": {"50 to 225 °C": "no growth of Rh, with solid C favoured", "250 °C": "self-limited growth, with solid C favoured", "275 to 450 °C": "no growth of Rh, with solid RhAl favoured", "475 to 575 °C": "unlimited growth, with solid RhAl favoured", "600 °C": "no growth of Rh, with solid RhAl favoured", "625 °C": "unlimited growth, with solid RhAl favoured", "650 °C": "no growth of Rh, with solid RhAl favoured"}, "rev-vdW-DF2, if a metal atom can join or leave the film with one halogen, as at a kink": {"50 to 650 °C": "no growth of Rh, with solid C favoured"}}, "one_simulated_cycle": {"about": "Cycle 100 of rev-vdW-DF2's simulation at 400 °C, on each nm². Only the largest amounts are given.", "doses": [{"dose": "[RhCl(PF3)2]2", "gases_given_off_less_taken_up": {"CH4(g)": 0.0066}, "left_after_its_purge": {"Al*": 13, "C2*": 8.1, "Al(CH3)*": 6.1, "AlCl*": 3.0, "C*": 1.1}}, {"dose": "Al(CH3)3", "gases_given_off_less_taken_up": {"CH4(g)": 0.025, "Al(CH3)3(g)": -0.014}, "left_after_its_purge": {"Al*": 13, "C2*": 8.1, "Al(CH3)*": 6.1, "AlCl*": 3.0, "C*": 1.1}}], "atoms_still_piling_up_in_each_cycle": {"C": 0.011}}, "simulated_window_up_to_400_°C": {"rev-vdW-DF2": "none", "r²SCAN+rVV10": "none", "optB88-vdW": "none", "RPBE": "none", "agreement": "No functional has one.", "rev-vdW-DF2, if every adsorbate crowds every other": "none", "rev-vdW-DF2, if the steps whose tops weren't found have no barrier": "none", "rev-vdW-DF2, if a metal atom can join or leave the film with one halogen, as at a kink": "none", "self-limited growth, without the window's other conditions": {"rev-vdW-DF2": "none", "r²SCAN+rVV10": "none", "optB88-vdW": "225 to 275 °C", "RPBE": "250 to 300 °C"}}}